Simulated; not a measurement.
{"formula": "CaInUCl6", "space_group": "P-31c", "property": "magnetic ordering temperature, exchange couplings and magnons", "method": {"name": "r²SCAN+U (U = 1 eV on uranium) fit to collinear orders' energies, with a classical Monte Carlo", "program": "The DFT code and UppASD 6.0.2", "known_error": "Our tests had too few crystals with such spins to give its error."}, "notes": ["These values belong to the calculated collinear order, which may well not be the real one, and another order would have others.", "The couplings are from the energies of collinear orders, with the relaxed crystal held. 9 runs were made, in cells of up to 36 atoms. The k-meshes have 8 to 32 points.", "The Curie–Weiss temperature is much rougher than an ordering temperature, and can have the wrong sign where couplings compete.", "With the same couplings, quantum spins S would have mean-field and Curie–Weiss temperatures (S + 1)/S times as large as these classical ones.", "With a U the couplings and magnons may still be too strong. Classical spins order too low, which can hide that in the temperature.", "The remaining notes are on the crystal's structure and ground state.", "The ground state's moments on uranium are the spins alone, without the orbital moments that spin–orbit coupling brings. The real moments on uranium, and their order, may be quite different, or they may vanish.", "In our tests on UO₂, CeO₂ and CeF₃, the gap in r²SCAN+U was about 1 to 3 eV too narrow (against the measured gaps in Chen and Kaltsoyannis, J. Phys. Chem. C 126, 11426, 2022; Lukens et al., Chemical Science, 2023; and Itoh et al., Journal of Luminescence, 2009).", "With spin–orbit coupling a gap in r²SCAN+U is usually too narrow, so it needn't be nearer the real one than the gap without.", "r²SCAN+U can choose the wrong magnetic order, or give one to a crystal that really has none."], "caution": "Some of these results are doubtful; see the notes after them.", "values": {"curie_temperature_K": null}, "structure": {"cell": {"a": 7.248, "c": 13.23}, "sites": [["Ca", "2c", "1/3", "2/3", 0.25], ["In", "2b", 0, 0, 0], ["U", "2d", "2/3", "1/3", 0.25], ["Cl", "12i", 0.0037, 0.3706, 0.1344]], "relaxed_in": "r²SCAN+U (U = 1 eV on uranium)", "starting_structure": "a calculated one from the Alexandria database"}, "ground_state": {"method": "r²SCAN+U", "program": "dft", "energy_above_hull_meV_per_atom": 45, "magnetic_order": "ferromagnetic", "kind_of_order_is_decided_in_this_method": false}, "notes_on_the_results": {"notes": ["The fit is too poor for any of the figures below to be given as a value. Such a misfit comes from couplings of more than two spins, from orbitals that are filled differently in different orders, or from longer couplings than could be fitted.", "They are fitted to E = −Σ J e·e over pairs of unit vectors, so a positive J favours parallel spins. There are 2 couplings, out to 7.8 Å, which take in those of longer bonds. Of the couplings, 1 is too small to tell from none, and taken as none. The fit misses the energies by 0.02 meV per spin, where those energies span 0.14 meV per spin. The spins are U 3.0 μB, by the orders' net moments. Spin–orbit coupling is left out, and the functional describes the f moments of U badly, so what follows may be far from the truth.", "The chief couplings in meV, each with the first atom's number of such neighbours: U–U +0.03 (6 at 7.25 Å).", "All of one atom's couplings add up to: U +0.16 meV.", "In the model this order is stable against every small turn, so no spiral, canting or other order lies lower.", "In a classical Monte Carlo (UppASD) it orders at 0.31 K, against 0.62 K in mean field. In one direction its order has next to no stiffness, since its layers or chains are hardly coupled or since couplings cancel, and a lone layer or chain of such spins never quite orders. So the Monte Carlo's figure is only an estimate: the temperature at which the order spreads across the finite sample that was simulated, or across one of its layers. Whether and where the real crystal orders would depend on its anisotropy and on quantum fluctuations, which are left out. The Curie–Weiss temperature is +0.62 K for these classical spins.", "Magnons, by UppASD's linear spin-wave theory without anisotropy: their band is 0.16 meV wide, and some spins twist almost freely, at least in one direction, so no stiffness is given for the long waves.", "The remaining notes are on the crystal's structure and ground state.", "The magnetic order is undecided, since the lowest states are too close to rank with confidence. The spins lie 7.2 Å or more apart and hardly couple, so they would be paramagnetic at all but the lowest temperatures.", "The gap depends on the order: in r²SCAN+U and on the same k-points, another state, with opposed spins and no net moment, has a gap that is 0.07 eV wider."]}, "run_times": {"this_property": ["r²SCAN+U single point, 2 runs (18 atoms, 32 k-points, spin-polarised): 79 s to 1.7 min each on 4 vCPUs (Intel Xeon).", "r²SCAN+U single point, 7 runs (36 atoms, spin-polarised): from 42 s (8 k-points) to 2.0 min (12 k-points) on 16 vCPUs (Intel Xeon), summing to 8.6 min.", "UppASD, classical Heisenberg Monte Carlo temperature scan with the model's ground state and spin waves (2 spins and 6 couplings per cell, supercells of some thousands of spins): 23 s on 16 vCPUs (Intel Xeon).", "Together these used 2.6 vCPU-hours."]}}